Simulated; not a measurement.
{"formula": "YCoGa", "space_group": "Pnma", "property": "vacancy", "of": {"defect": "Y vacancy", "charge": 0}, "method": {"name": "r²SCAN supercell, relaxed in a fixed cell", "program": "dft", "known_error": "In 25 pure metals the vacancy's energy was 0.3 eV from the measured one on average and up to 1.1 eV off; no alloy or metallic compound was checked, and of magnetic compounds only two oxides, whose O vacancies were 0.3 and 0.9 eV too high."}, "notes": ["It is in an antiferromagnetic supercell of 48 atoms that repeats every 9.9 Å.", "In the compound the chemical potential of Y is at most its element's, and wherever it is lower, the vacancy costs less by as much.", "The remaining notes are on the crystal's structure and ground state.", "r²SCAN puts the magnetic metals Cr, Fe and Co too low in energy beside many of their compounds, so one that has been made can seem unstable, most of all where that element is among its competing phases.", "A non-collinear magnetic order, of which none was calculated, may be lower.", "r²SCAN can give a metal moments that are too large, or that the real one lacks, and can choose the wrong order."], "caution": "The crystal's structure or ground state is in some doubt; see the notes after the results.", "structure": {"cell": {"a": 7.214, "b": 4.418, "c": 6.85}, "sites": [["Y", "4c", 0.0206, 0.25, 0.1956], ["Co", "4c", 0.3447, 0.25, 0.9285], ["Ga", "4c", 0.1938, 0.25, 0.6041]], "relaxed_in": "r²SCAN", "starting_structure": "a calculated one from the Materials Project"}, "values": {"formation_energy_with_its_atom_put_in_its_element_eV": 3.25, "the_same_with_no_atom_moved_eV": 3.46, "element_as": "hcp Y (space group P6_3/mmc, ferromagnetic in r²SCAN, unlike the real metal; the moments lower that metal by about 40 meV per Y atom)", "change_of_net_moment_muB": 0.9}, "ground_state": {"method": "r²SCAN", "program": "dft", "energy_above_hull_meV_per_atom": 52, "magnetic_order": "antiferromagnetic"}, "notes_on_the_results": {"notes": ["Relaxing moves the nearest atoms: 4 Co by between 0.17 Å inwards and 0.04 Å outwards; 6 Ga by 0.01 Å outwards on average.", "A learned potential (PET-OMat) gave DFT its first guess, and found no other low minimum by pushing the atoms around this vacancy.", "The remaining notes are on the crystal's structure and ground state.", "Learned potentials relaxed some other structures of this formula and put them higher, and DFT didn't calculate them, so one may still be lower."]}, "run_times": {"this_property": ["The learned potential PET-OMat, relaxations of a supercell with a vacancy (47 atoms, 1 defect position): 29 s on 16 vCPUs (AMD EPYC).", "r²SCAN relaxation in a fixed cell, 2 runs (16 k-points, spin-polarised): 71 s (48 atoms, 4 steps) and 2.2 min (47 atoms, 7 steps) on 16 vCPUs (AMD EPYC).", "r²SCAN single point, 3 runs (spin-polarised): from 56 s (12 atoms, 864 k-points) to 9.3 min (47 atoms, 6×6×6 k-mesh) on 16 vCPUs (AMD EPYC), summing to 11 min.", "r²SCAN single point (12 atoms, 64 k-points, spin-polarised): 24 s on 4 vCPUs (AMD EPYC).", "Together these used 4.1 vCPU-hours.", "Its runs, timed or not, include those on the perfect crystal, but not any shared ones behind its element's energy."]}}